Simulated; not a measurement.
{"formula": "Y3Al5O12", "space_group": "Ia-3d", "property": "point defect", "of": {"defect": "Cu on Y's site"}, "method": {"name": "HSE06 supercell at one k-point, with the atoms relaxed from where r²SCAN left them after a search in PBEsol, and corrected for its size, with r²SCAN's changes of energy in a larger supercell of 160 atoms", "program": "VASP 6.6.1, with our DFT code for the band gap and the permittivities, and pydefect 0.10.1 for the correction", "known_error": "Twelve levels of V to Ni in five semiconductors, none an oxide or halide, lay 0.2 eV too near the valence band on average and up to 0.75; those tests had no larger supercell and no relaxation in the hybrid. This method failed a later check on 3d metals on a host atom's site, though it would have passed without the cases in Ge. It missed 10 of 29 measured levels, and we allowed at most a fifth. With each missed one put at a band edge, it was off by 22% of the gap on average, and a guess of mid-gap by 22%. That leaves out 16 more, which it hadn't settled or hadn't been run for. Of the 14 in hosts other than Ge it missed 1, and was off by 9%, against that guess's 22%."}, "notes": ["Each charge's spin was chosen at a k-point that splits degenerate levels, and in PBEsol unless another came close there, so a higher one may be the true one. Only the nearest neighbours are listed, so longer bonds may be left out.", "The remaining notes are on the crystal's structure and ground state.", "The gap in r²SCAN is typically 20 to 30% too narrow, by our tests."], "caution": "Some of these results are doubtful; see the notes after them.", "structure": {"cell": {"a": 12.01}, "sites": [["Y", "24c", 0.125, 0, 0.25], ["Al", "16a", 0, 0, 0], ["Al", "24d", 0.375, 0, 0.25], ["O", "96h", 0.0307, 0.0504, 0.6489]], "relaxed_in": "r²SCAN", "starting_structure": "a measured one from the Crystallography Open Database"}, "values": {"host_band_gap_eV": 6.31, "stable_charges": null, "transition_levels": [{"charges": "+3/+1", "above_valence_band_eV": null, "below_conduction_band_eV": null}, {"charges": "+1/0", "above_valence_band_eV": null, "below_conduction_band_eV": null}, {"charges": "0/-1", "above_valence_band_eV": 1.06, "below_conduction_band_eV": 5.24}, {"charges": "-1/-2", "above_valence_band_eV": 3.99, "below_conduction_band_eV": 2.31}], "capture_of_a_carrier": {"charge_before": -2, "captures": "hole", "zero_phonon_line_eV": 3.99, "relaxation_energy_eV": 1.38, "mean_phonon_energy_meV": 59, "huang_rhys_factor": 23.4, "classical_barrier_to_nonradiative_capture_eV": 1.24, "emission_peak_if_radiative_eV": 2.61, "emission_width_at_300_K_eV": 0.74}}, "ground_state": {"method": "r²SCAN", "program": "our DFT code", "energy_above_hull_meV_per_atom": 0, "magnetic_order": "none"}, "notes_on_the_results": {"notes": ["Charges from +4 to −4 were calculated, in a supercell of 80 atoms whose images lie 10.4 Å apart. There, at one mean-value k-point, away from Γ, VASP relaxed 53 defect structures with PBEsol, and then, with r²SCAN, the best at each charge that the defect held. A relaxation stops, often at its first step in the second functional, once it is predicted to gain under 4 meV more in the first or 8 meV in the second, and that gain is counted. One that runs out of steps may have up to 50 meV left. The size correction (after Kumagai and Oba) uses a static permittivity of 11.1.", "VASP then relaxed the perfect cell and seven of the defect's structures in HSE06, on the same lattice. The perfect cell's atoms moved by up to 0.01 Å, which gained 0.02 eV, and the defect's structures were given the same moves beforehand. The valence-band top is the perfect cell's highest level, moved by r²SCAN's step from its k-point to the true top. The gap of 6.31 eV is HSE06's by our DFT code on r²SCAN's structure, plus the 0.05 eV by which relaxing widened it at the cell's k-point.", "The study in r²SCAN has these doubts. At a charge of +1, but for the move of the valence-band top to HSE06's, holes are bound hardly more deeply than in the perfect crystal, if at all, and may lie on the host. So that charge isn't counted. The closed shell at a charge of +2 came out unstable beside a stable open one, from whose structure it wasn't started. So a lower form or spin of it may have been missed, and its energy and levels aren't settled. Whether a charge more positive than 0 is stable isn't known, since that turns on an energy that this method can't give. The hybrid started only from its structures, so a level beside a charge of +2 and +1 isn't settled here either.", "With r²SCAN, VASP also relaxed the states that are stable or nearly so in a larger supercell, of 160 atoms whose images lie 12.0 Å apart, and corrected them likewise. That changed their energies by −0.12 eV at +3, −0.01 eV at +2, −0.02 eV at +1, +0.03 eV at 0, 0.00 eV at −1 and −0.04 eV at −2. HSE06 wasn't run in that cell, and its energies at those charges are given the same changes.", "As the Fermi level rises through the gap, the defect's charge seems to go from +3 to +1, then 0, then −1, then −2. (+3/+1) isn't settled, and came out 0.35 eV above the valence-band top and 5.95 eV below the conduction-band bottom. It takes more than one electron at once, but there the charge +2 lies 0.07 eV higher, so near that a negative U isn't shown. (+1/0) isn't settled, and came out 0.96 eV above the valence-band top and 5.35 eV below the conduction-band bottom. (0/−1) lies 1.06 eV above the valence-band top and 5.24 eV below the conduction-band bottom. (−1/−2) lies 3.99 eV above the valence-band top and 2.31 eV below the conduction-band bottom.", "Counting from the valence-band top, the study from r²SCAN's energies, in HSE06's gap of 6.26 eV on r²SCAN's structure, has (+3/+1) at 0.26 eV; (+1/0) at 1.18 eV; (0/−1) at 1.67 eV; (−1/−2) at 4.08 eV. Not all of that study's levels are settled.", "At a charge of −2, it has 4 O at 2.12 to 2.42 Å, where Y had 8 O at 2.30 to 2.44 Å (of which 4 O are now 2.70 to 2.94 Å away), and lies 0.5 Å off the site. At a charge of −1, with one unpaired electron and 72% of the atoms' spin on one Cu, it has 4 O at 1.94 to 2.07 Å, where Y had 8 O at 2.30 to 2.44 Å (of which 4 O are now 2.92 to 3.13 Å away), and lies 0.8 Å off the site. At a charge of 0, it has 4 O at 1.84 to 1.91 Å, where Y had 8 O at 2.30 to 2.44 Å (of which 4 O are now 3.05 to 3.27 Å away), and lies 0.9 Å off the site. At a charge of +1, with one unpaired electron and 75% of the atoms' spin on one O, it has 4 O at 1.82 to 1.90 Å, where Y had 8 O at 2.30 to 2.44 Å (of which 4 O are now 3.05 to 3.27 Å away), and lies 1.0 Å off the site. At a charge of +3, with one unpaired electron and 71% of the atoms' spin on one O, it has 4 O at 1.84 to 1.90 Å, where Y had 8 O at 2.30 to 2.44 Å (of which 4 O are now 2.54 to 3.34 Å away), and lies 1.0 Å off the site, and one O atom has moved 1.1 Å off its site, and two O have formed a bond of 1.47 Å.", "The defect's own relaxation in HSE06 gained 0.20 eV at +4, 0.16 eV at +3, 0.06 eV at +2, 0.27 eV at +1, 0.04 eV at 0, 0.00 eV at −1 and 0.03 eV at −2.", "At a charge of −2 the defect can capture a hole from the valence-band top, which frees 3.99 eV. The atoms then move, by 3.2 amu^½ Å in mass-weighted distance, and give 1.38 eV to phonons, so the emission peaks at 2.61 eV. Of that relaxation, 0.45 eV is the correction for the cell's size, mostly for the ions' polarisation beyond it. The motion and its forces are only those within the cell. By the forces that set off that motion, the phonons' mean energy is 59 meV, and so the Huang–Rhys factor is 23. That makes the band 0.67 eV wide at half its height in the cold, and 0.74 eV at 300 K. The two states' parabolas cross 1.2 eV up, which is the classical barrier to capture without light. Any error in HSE06's gap passes into these energies. Stiff modes rule the phonons' mean energy, so the Huang–Rhys factor is a lower bound. This isn't the light of a transition within Cu's own d or f shells, which wasn't calculated. In our one test, HSE06 put the emission of C in GaN 0.6 eV too low.", "At a charge of 0 at least one starting structure didn't settle, or rearranged the whole cell, and is left out. Where Cu has a partly filled d or f shell, its levels are less sure, since its starting structures and spins come from semilocal functionals, and a hybrid too can misplace such a shell.", "In r²SCAN another spin lay about as low at a charge of +3 and 0. The hybrid may not have been run with that spin, so such a charge may be more stable than it seems here.", "HSE06 often makes so wide a gap too narrow, by a few tenths of an eV or, in the widest, by over 2 eV, so levels may lie further from one edge or both than is given, and one just inside the true gap may be missed.", "This defect has no settled list of stable charges in r²SCAN, HSE06 or DD-RSH-CAM, so the functionals aren't compared on those, or on whether it has donor or acceptor levels. Of the levels that can be compared, (−1/−2) differs most: r²SCAN, HSE06 and DD-RSH-CAM put it 65%, 63% and 73% of the way up their gaps, and differ by 10% of the gap. Levels that aren't settled in HSE06 or DD-RSH-CAM are left out of this comparison, and the functionals may differ more on those. These results aren't independent: each hybrid starts from r²SCAN's structures and spins and tries no other charge, and r²SCAN takes HSE06's band edges.", "Across a series of dopants on Y's site in this crystal, r²SCAN, HSE06 and DD-RSH-CAM agree on the trend of the levels that all three give as values. Among 6 dopants, 28 pairs of those levels have the same charges and lie at least 5% of the gap apart in some functional, and all three put 28 of these pairs in the same order. That leaves out any level that one of them doesn't settle, on which they may agree less. On whether a dopant can turn positive, negative, both or neither anywhere in the gap, they agree for 5 of the 6 whose stable charges all three give."]}, "run_times": {"this_property": ["Our DFT code, r²SCAN single point (80 atoms, 3×3×3 k-mesh): 9 s on 16 vCPUs (AMD EPYC).", "Our DFT code, HSE06 single point with band energies (80 atoms, 2×2×2 k-mesh, bands at 1 k-point): 2.5 min on 32 vCPUs (AMD EPYC).", "Our DFT code, r²SCAN single point with band energies (80 atoms, 3×3×3 k-mesh, bands at 4 k-points): 14 s on 16 vCPUs (AMD EPYC).", "Our DFT code, r²SCAN DFPT Γ-point phonons, permittivity and Born charges with their ground state (80 atoms, 3×3×3 k-mesh, further k-points of its own for the field's response): 4.8 min on 16 vCPUs (AMD EPYC).", "pydefect, finite-size charge corrections, 66 runs: 1 to 3 s each on 4 vCPUs, summing to 2.4 min.", "Its runs, timed or not, include those on the perfect crystal, and the semilocal search for the defect's structures."]}}